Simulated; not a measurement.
{"material": "amorphous SiO₂/largely crystalline HfO₂ with an oxide layer of 50% Sc and 50% Ta, at 10.9×10¹⁴ cations/cm²", "family": "thinner and thicker dipole layers between amorphous silica and largely crystalline hafnia", "design": {"dopant": "Ta", "codopant": "Sc", "share": 50, "cations": 12}, "added_cations_1e14_per_cm2": {"Sc": 5.44, "Ta": 5.44}, "method": "Learned potentials made this structure. NEP89 quenched the two films, and PET-MAD relaxed them, and then, with every mass set to 25 u, melted the middle of the stack at 5000 K, held it at 3200 K for 4.5 ps, cooled it to 1400 K in 9 ps and then to 100 K, and relaxed it. r²SCAN at 500 eV (PAW, Γ point, dipole correction) then relaxed it for up to 12 steps, towards 0.12 eV/Å. Atoms tagged 0 stayed where the potentials put them, and those tagged 2 moved as one body. The undoped stacks' and crystalline oxides' values were calculated beforehand in the DFT code, with the same PAW files. A threshold shift is the vacuum step of a blank, which is the same stack with a layer of HfO₂, less this stack's. The blank's layer has as many cations as this one. What HSE06 adds to the blank is taken from a blank with eight. No cell was tested for whether bonds still join the silica to the hafnia.", "check_against_measurements": "At this dose the method failed its check. With La, Al and Y, mean shifts from the blank were 0.37 V off, where predicting no shift gives 0.29, though the three came out in the measured order. From the stack with no layer, which wasn't the check's zero, they were 0.20 V off. The measured values were interpolated or scaled from other doses, and the other elements and quantities are unchecked at this one. Measured with Sc alone, in other stacks: −0.05 V for a whole film of its oxide, with fixed charge taken out (Adachi et al., ECS Transactions 11(4), 157, 2007). Measured with Ta alone, in other stacks: about +0.1 V from a cap of unknown dose (Sato et al., VLSI Symposium 2008).", "limits": "There is no silicon channel, gate metal or fixed charge, and the layer was put at the interface by hand. The potentials have no explicit long-range electrostatics. PET-MAD's energies favour large dipoles more than r²SCAN's do, so it probably exaggerates differences between layers. The slab's free faces can set its gap. The melt's height is fixed by an assumed volume for each oxide, which the added thickness mostly repeats.", "note": "This is one small glass. Its step scatters from glass to glass by 0.6 to 1.2 V, depending on the layer, so only the mean of many is a prediction. A state's shares are as the DFT code divides it among the atoms, and another division would give other shares.", "zero_of_the_shifts": "The blank only adds HfO₂ to HfO₂, which should shift nothing, yet its vacuum step lies 0.41 ± 0.05 V from that of the stack with no layer, for an unknown cause. So the zero of these shifts is unsure by about that much, and those from the blank were mostly more negative than the measured ones. This layer's mean shift is negative from the blank and positive from the stack with no layer, so the calculation doesn't show which way it moves a threshold.", "threshold_shift_of_all_cells_V": {"mean": -0.111, "standard_error": 0.075, "cells": 128, "mean_from_the_stack_with_no_layer": 0.299}, "r2SCAN": {"vacuum_step_hafnia_less_silica_eV": -2.127, "slab_gap_eV": 3.895, "highest_filled_state_shares": {"O": 0.95, "Si": 0.0, "Hf": 0.01, "Ta": 0.03, "Sc": 0.01}, "lowest_empty_state_shares": {"O": 0.35, "Si": 0.0, "Hf": 0.03, "Ta": 0.47, "Sc": 0.14}, "threshold_shift_V": 0.349, "largest_force_left_eV_per_angstrom": 0.462, "dopants": {"Sc": {"effective_coordination_number": 5.31, "oxygen_bond_angstrom": 2.107, "share_of_its_oxygens_on_Si": 0.04, "share_of_its_oxygens_on_Hf": 0.62}, "Ta": {"effective_coordination_number": 4.97, "oxygen_bond_angstrom": 1.937, "share_of_its_oxygens_on_Si": 0.12, "share_of_its_oxygens_on_Hf": 0.29}}, "Si_O_Si_bridges": 46, "oxygens_on_one_Si": 4, "O_O_bonds": 0}, "structure_from_the_learned_potentials": {"cell_angstrom": [10.5, 10.5, 31.0], "elements": "O O O Si O O Si Si O O O O O O Si O O Si Si O O O Si O O Si Si Si Si O O O Si Si O O O O O O O O O Si O Si O O O O O O Si Si Si O Si O Si O Si O O Si O Si Si O O O O O O O Hf O O O Hf O O O Hf O O O O Hf Hf Hf O Hf Hf Hf O Hf Hf O Hf O Hf Hf O O O Hf Hf O O O O O Hf O O O Hf O O O Hf Hf O Hf O Hf Hf O O O O O O O O O Hf O O O O O O O Ta O O O O Ta O Sc O O O Sc O Ta O O Sc O Ta O O Sc Sc O O Sc Ta O O O O O O O Ta O", "tags": "001010111011001110000110000011110101011110001100110011000111111100001100212122211211121222112121112111212212211112122212222121111112221122221212111111111111111111111111111111111111", "positions_angstrom": [[1.993, 1.491, 9.059], [4.124, 2.274, 7.662], [1.874, 9.481, 12.337], [9.264, 4.665, 6.138], [8.711, 9.203, 10.482], [5.684, 2.677, 5.631], [4.622, 9.846, 9.726], [3.725, 3.904, 11.38], [8.263, 0.12, 12.692], [8.797, 4.752, 7.693], [4.982, 7.753, 12.705], [0.892, 5.749, 9.889], [2.145, 7.383, 8.123], [10.11, 0.345, 8.815], [6.362, 5.273, 10.741], [9.986, 8.654, 12.628], [3.586, 3.575, 9.816], [0.971, 0.713, 8.052], [4.201, 2.12, 6.057], [4.209, 0.537, 5.694], [8.827, 8.846, 6.148], [3.673, 2.576, 12.248], [8.631, 10.435, 9.426], [0.707, 1.694, 6.769], [6.186, 9.282, 6.127], [2.077, 8.446, 6.89], [9.853, 7.606, 6.458], [4.667, 9.713, 6.515], [4.417, 1.166, 12.104], [2.998, 8.681, 14.511], [7.764, 5.166, 11.552], [6.572, 4.555, 9.302], [0.854, 7.152, 9.087], [8.871, 3.973, 11.439], [7.365, 2.613, 7.762], [5.157, 4.623, 11.598], [4.688, 10.034, 8.104], [4.119, 0.638, 10.57], [1.17, 6.816, 12.324], [0.807, 8.313, 10.231], [3.778, 0.325, 13.328], [10.065, 7.369, 8.084], [2.804, 2.816, 5.484], [7.881, 3.848, 8.679], [7.887, 1.109, 10.286], [7.588, 1.336, 11.88], [1.689, 9.894, 7.494], [1.978, 3.761, 7.76], [10.322, 4.486, 11.911], [5.986, 6.791, 10.438], [3.549, 8.567, 6.214], [7.71, 10.076, 8.151], [2.417, 10.014, 13.777], [1.064, 5.442, 11.491], [2.926, 2.761, 8.629], [8.186, 3.61, 5.465], [1.425, 3.113, 6.375], [3.87, 8.454, 10.251], [8.555, 9.133, 12.111], [5.987, 9.393, 10.581], [5.218, 8.02, 11.121], [8.327, 2.722, 12.317], [6.016, 1.397, 12.244], [0.864, 8.337, 11.855], [9.304, 6.249, 5.721], [7.235, 2.443, 6.139], [7.643, 9.903, 6.54], [7.726, 0.898, 5.849], [8.914, 3.517, 9.883], [2.468, 4.765, 11.834], [0.268, 4.088, 5.805], [0.856, 7.983, 5.906], [8.328, 4.834, 25.482], [9.404, 8.287, 21.904], [1.784, 3.082, 25.106], [4.492, 2.969, 15.355], [8.326, 1.335, 25.478], [0.313, 10.083, 23.721], [9.699, 8.332, 24.008], [4.204, 1.311, 21.83], [6.945, 8.525, 21.092], [0.311, 3.084, 23.719], [5.33, 8.19, 19.703], [9.413, 1.406, 21.856], [9.368, 4.794, 21.641], [3.036, 10.089, 23.523], [4.213, 8.357, 21.782], [1.785, 10.082, 25.109], [1.785, 6.581, 25.102], [7.036, 6.582, 25.11], [8.912, 0.825, 17.149], [2.681, 3.077, 21.501], [4.451, 8.334, 24.005], [2.948, 10.042, 21.451], [3.079, 8.334, 25.475], [8.184, 10.117, 21.444], [7.971, 6.575, 21.314], [8.693, 3.489, 16.408], [7.032, 3.082, 25.107], [9.546, 10.054, 19.939], [8.086, 3.076, 21.314], [7.914, 2.416, 17.938], [0.636, 1.333, 25.535], [4.174, 6.559, 19.991], [3.079, 4.832, 25.473], [9.699, 1.332, 24.007], [0.364, 1.24, 19.891], [5.888, 8.336, 25.535], [5.561, 3.081, 23.717], [1.405, 3.079, 19.847], [9.229, 2.691, 19.567], [10.264, 4.973, 14.802], [5.311, 1.497, 19.924], [3.038, 6.584, 23.519], [9.295, 6.818, 19.745], [5.564, 6.584, 23.72], [4.446, 1.332, 24.007], [0.638, 4.835, 25.532], [4.232, 4.712, 18.064], [8.287, 10.083, 23.524], [7.034, 10.083, 25.107], [9.697, 4.833, 24.008], [8.329, 8.332, 25.48], [5.313, 4.853, 20.108], [0.638, 8.33, 25.533], [2.787, 6.604, 21.458], [0.298, 8.349, 20.374], [6.861, 4.833, 21.553], [1.667, 4.854, 21.643], [1.656, 1.237, 21.499], [6.67, 6.453, 19.614], [8.286, 6.583, 23.524], [0.313, 6.582, 23.713], [5.887, 4.832, 25.532], [4.37, 10.136, 19.841], [4.186, 4.86, 21.88], [4.45, 4.832, 24.003], [5.885, 1.332, 25.533], [3.032, 3.078, 23.52], [3.078, 1.334, 25.483], [4.071, 3.142, 20.058], [8.283, 3.086, 23.523], [1.66, 9.839, 19.804], [5.565, 10.084, 23.714], [6.278, 7.479, 14.157], [2.041, 3.685, 16.215], [1.383, 6.725, 19.947], [1.278, 0.148, 14.74], [6.206, 3.079, 17.098], [0.978, 5.169, 16.3], [6.84, 8.711, 15.416], [5.213, 4.735, 16.416], [6.909, 1.167, 21.199], [7.486, 8.124, 12.771], [2.243, 6.529, 16.191], [0.34, 4.971, 20.089], [0.862, 4.784, 18.135], [3.365, 8.06, 16.229], [7.23, 5.839, 14.341], [6.811, 8.688, 18.241], [2.977, 10.313, 18.094], [1.154, 1.059, 17.986], [7.49, 9.929, 16.903], [4.85, 6.854, 15.459], [9.598, 6.214, 16.829], [8.127, 7.096, 18.024], [2.636, 3.376, 18.128], [6.661, 0.754, 15.685], [1.645, 8.378, 21.865], [0.301, 10.344, 16.468], [8.534, 5.164, 15.661], [9.082, 8.882, 16.9], [4.091, 10.344, 16.341], [4.111, 8.313, 17.988], [6.578, 0.785, 18.307], [1.784, 9.056, 16.973], [7.099, 5.705, 16.944], [3.978, 1.697, 18.076], [5.078, 1.56, 16.353], [6.676, 3.177, 19.672]]}, "structure_after_r2SCAN": {"cell_angstrom": [10.5, 10.5, 31.0], "elements": "O O O Si O O Si Si O O O O O O Si O O Si Si O O O Si O O Si Si Si Si O O O Si Si O O O O O O O O O Si O Si O O O O O O Si Si Si O Si O Si O Si O O Si O Si Si O O O O O O O Hf O O O Hf O O O Hf O O O O Hf Hf Hf O Hf Hf Hf O Hf Hf O Hf O Hf Hf O O O Hf Hf O O O O O Hf O O O Hf O O O Hf Hf O Hf O Hf Hf O O O O O O O O O Hf O O O O O O O Ta O O O O Ta O Sc O O O Sc O Ta O O Sc O Ta O O Sc Sc O O Sc Ta O O O O O O O Ta O", "tags": "001010111011001110000110000011110101011110001100110011000111111100001100212122211211121222112121112111212212211112122212222121111112221122221212111111111111111111111111111111111111", "positions_angstrom": [[1.993, 1.491, 9.059], [4.124, 2.274, 7.662], [2.386, 9.28, 12.256], [9.264, 4.665, 6.138], [8.844, 9.152, 10.404], [5.684, 2.677, 5.631], [4.752, 9.867, 9.721], [3.613, 4.012, 11.366], [8.079, -0.046, 12.628], [8.797, 4.752, 7.693], [5.702, 7.768, 12.641], [0.827, 5.782, 9.934], [2.145, 7.383, 8.123], [10.11, 0.345, 8.815], [6.288, 5.292, 10.653], [10.405, 9.292, 12.478], [3.503, 3.621, 9.821], [0.971, 0.713, 8.052], [4.201, 2.12, 6.057], [4.209, 0.537, 5.694], [8.827, 8.846, 6.148], [3.769, 2.665, 12.21], [8.665, 10.407, 9.395], [0.707, 1.694, 6.769], [6.186, 9.282, 6.127], [2.077, 8.446, 6.89], [9.853, 7.606, 6.458], [4.667, 9.713, 6.515], [4.582, 1.301, 11.99], [3.695, 8.57, 14.345], [7.528, 4.956, 11.637], [6.52, 4.502, 9.266], [0.854, 7.152, 9.087], [8.794, 3.951, 11.487], [7.365, 2.613, 7.762], [4.926, 4.949, 11.456], [4.688, 10.034, 8.104], [4.241, 0.697, 10.5], [1.032, 6.932, 12.33], [0.962, 8.363, 10.179], [4.171, 0.342, 13.204], [10.065, 7.369, 8.084], [2.804, 2.816, 5.484], [7.881, 3.848, 8.679], [8.026, 1.108, 10.268], [7.691, 1.312, 11.839], [1.689, 9.894, 7.494], [1.978, 3.761, 7.76], [10.137, 4.67, 11.98], [6.274, 6.848, 10.272], [3.549, 8.567, 6.214], [7.71, 10.076, 8.151], [2.965, 9.852, 13.656], [0.937, 5.52, 11.548], [2.926, 2.761, 8.629], [8.186, 3.61, 5.465], [1.425, 3.113, 6.375], [4.124, 8.441, 10.314], [8.872, 9.167, 12.019], [6.195, 9.5, 10.481], [5.575, 8.073, 11.046], [8.54, 2.609, 12.353], [6.146, 1.662, 12.071], [1.102, 8.464, 11.785], [9.304, 6.249, 5.721], [7.235, 2.443, 6.139], [7.643, 9.903, 6.54], [7.726, 0.898, 5.849], [8.879, 3.566, 9.918], [2.292, 4.739, 11.896], [0.268, 4.088, 5.805], [0.856, 7.983, 5.906], [9.245, 4.644, 25.246], [10.322, 8.1, 21.674], [2.7, 2.892, 24.87], [5.353, 2.703, 15.113], [9.242, 1.145, 25.241], [1.229, 9.893, 23.484], [10.615, 8.142, 23.771], [5.124, 1.126, 21.601], [7.852, 8.33, 20.883], [1.227, 2.894, 23.482], [6.179, 7.993, 19.491], [10.326, 1.214, 21.621], [10.277, 4.592, 21.417], [3.952, 9.9, 23.286], [5.124, 8.164, 21.539], [2.701, 9.893, 24.872], [2.701, 6.391, 24.866], [7.952, 6.392, 24.874], [9.721, 0.61, 16.962], [3.592, 2.894, 21.269], [5.367, 8.145, 23.768], [3.848, 9.858, 21.226], [3.995, 8.145, 25.238], [9.09, 9.912, 21.207], [8.862, 6.392, 21.083], [9.642, 3.284, 16.244], [7.948, 2.892, 24.87], [10.436, 9.861, 19.699], [8.984, 2.892, 21.072], [8.779, 2.236, 17.713], [1.552, 1.144, 25.298], [5.044, 6.343, 19.757], [3.996, 4.642, 25.236], [10.615, 1.143, 23.77], [1.253, 1.069, 19.714], [6.804, 8.146, 25.298], [6.477, 2.892, 23.48], [2.296, 2.891, 19.647], [10.115, 2.51, 19.342], [11.113, 4.82, 14.599], [6.191, 1.309, 19.68], [3.954, 6.394, 23.282], [10.176, 6.629, 19.527], [6.48, 6.394, 23.484], [5.362, 1.142, 23.77], [1.554, 4.645, 25.296], [5.155, 4.488, 17.817], [9.203, 9.893, 23.287], [7.95, 9.893, 24.87], [10.613, 4.643, 23.771], [9.246, 8.143, 25.244], [6.205, 4.66, 19.849], [1.554, 8.14, 25.297], [3.674, 6.404, 21.228], [1.206, 8.159, 20.146], [7.77, 4.631, 21.304], [2.568, 4.665, 21.428], [2.571, 1.052, 21.302], [7.546, 6.277, 19.404], [9.202, 6.393, 23.288], [1.23, 6.392, 23.476], [6.803, 4.643, 25.295], [5.254, 9.96, 19.618], [5.096, 4.656, 21.645], [5.366, 4.642, 23.766], [6.801, 1.142, 25.297], [3.948, 2.888, 23.283], [3.994, 1.144, 25.246], [4.962, 2.95, 19.814], [9.199, 2.896, 23.286], [2.551, 9.668, 19.608], [6.482, 9.894, 23.478], [7.052, 7.221, 13.98], [2.979, 3.583, 15.959], [2.27, 6.532, 19.73], [1.853, -0.054, 14.652], [7.114, 2.856, 16.79], [1.844, 5.02, 16.086], [7.677, 8.396, 15.25], [6.101, 4.503, 16.143], [7.827, 0.966, 20.91], [8.307, 7.772, 12.626], [3.026, 6.428, 15.98], [1.236, 4.767, 19.867], [1.784, 4.586, 17.92], [4.209, 7.937, 16.025], [7.958, 5.534, 14.252], [7.657, 8.508, 18.056], [3.825, 10.134, 17.903], [2.01, 0.896, 17.812], [8.314, 9.703, 16.689], [5.595, 6.646, 15.257], [10.456, 5.997, 16.653], [8.987, 6.894, 17.822], [3.496, 3.187, 17.866], [7.495, 0.466, 15.436], [2.554, 8.188, 21.639], [1.064, 10.118, 16.397], [9.395, 4.94, 15.476], [9.911, 8.655, 16.708], [4.953, 10.067, 16.135], [4.944, 8.121, 17.818], [7.388, 0.608, 18.028], [2.619, 8.879, 16.846], [7.977, 5.46, 16.803], [4.837, 1.5, 17.827], [5.939, 1.314, 16.128], [7.561, 2.99, 19.41]]}, "run_times": ["melt and quench of 2 cells with the learned potential PET-MAD, 64 runs (180 atoms): 2,666 to 7,675 s each on 4 vCPUs (AMD EPYC, Intel Xeon).", "r²SCAN relaxation, 128 runs (180 atoms): 144 to 955 s each on 16 vCPUs (AMD EPYC, Intel Xeon).", "HSE06 single point, 4 runs (180 atoms): 532 to 933 s each on 16 vCPUs (AMD EPYC)."]}